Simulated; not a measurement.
{"formula": "Zn2CrO4", "space_group": "Imma", "property": "orbital make-up of the electronic states", "method": {"name": "r²SCAN+U (U = 1 eV on Cr), with Löwdin's projections of the states", "program": "our DFT code", "known_error": "In our tests on eleven compounds of Cr to Ni, VASP's U, which acts on other orbitals than our DFT code's, gave the d states 1 to 9 points more of the valence edge, in one made the lowest empty state another band's, and moved the d states' centre up by up to 0.4 eV and the anion's p down by up to 0.6 in the five where those were compared, while another choice of orbitals often changes a share by 10 to 60% of itself."}, "notes": ["Our DFT code projects the states on free atoms' orbitals, made orthogonal by Löwdin's method, and our own script averages over energy, so counts and shares are approximate.", "A shell's centre is the mean energy of the middle 80% of its filled states, over all its element's atoms, and its marks are the means around their 10% and 90% points. Its count includes its share of the bonds, so a formally empty shell has one too.", "What a shell has below the lowest energy that is counted, as in the 2s bands of N, O and F, is left out, so its count can be short.", "In our tests against measurement (in arXiv:1505.05245 and arXiv:2007.11150), r²SCAN put the d states of Zn and Cd 1.6 to 3.2 eV too high.", "Energies are from the Fermi level, and states are counted down to −12 eV, or −17 for Zn 3d. A shell may have gaps between its marks, so its centre is a mean and needn't be a level. Weight in a distant band can pull a mark far out, and the centre too.", "The U lowers the filled states of the shell that it acts on and raises the empty ones, so these figures depend on its size.", "Densities of states are of both spins, and are converged to about 5%, except beside narrow peaks and in dips. Those at the Fermi level are averaged over about 0.1 eV, so beside a steep edge they take in its tail.", "The rest of the states lies in shells that aren't named, such as most elements' outer s, or in no orbital, as between the atoms. Most metals' empty p shells aren't projected on, so their neighbours' counts and shares take in part of that weight.", "The remaining notes are on the crystal's structure and ground state.", "r²SCAN+U can choose the wrong magnetic order, or give one to a crystal that really has none."], "caution": "The crystal's structure or ground state is in some doubt; see the notes after the results.", "values": {"filled_shells": {"Zn 3d": {"electrons_per_atom": 9.9, "centre_eV": -5.04, "lower_mark_eV": -6.2, "upper_mark_eV": -2.8}, "Cr 3d": {"electrons_per_atom": 3.9, "centre_eV": -3.12, "lower_mark_eV": -6.1, "upper_mark_eV": -0.6}, "O 2p": {"electrons_per_atom": 5.1, "centre_eV": -3.54, "lower_mark_eV": -6.3, "upper_mark_eV": -1.0}}, "states_at_the_fermi_level_per_eV_per_atom": 0.17, "mean_states_per_eV_per_atom_in_ranges_from_the_fermi_level": {"−1.5 to 0 eV": 0.55, "−0.3 to 0 eV": 0.19, "0 to 0.3 eV": 0.27, "0 to 1.5 eV": 0.095}, "shares_at_the_fermi_level_percent": {"Cr 3d": 47, "O 2p": 42, "Zn 3d": 6, "the rest": 5}, "states_at_the_fermi_level_per_eV_per_atom_of_its_element": {"Zn 3d": 0.038, "Cr 3d": 0.55, "O 2p": 0.12}}, "structure": {"cell": {"a": 5.827, "b": 5.881, "c": 8.493}, "sites": [["Zn", "4c", 0.25, 0.25, 0.25], ["Zn", "4e", 0, 0.25, 0.6356], ["Cr", "4a", 0, 0, 0], ["O", "8h", 0, 0.0121, 0.223], ["O", "8i", 0.2236, 0.25, 0.999]], "relaxed_in": "r²SCAN+U (U = 1 eV on Cr)", "starting_structure": "a calculated one from the Alexandria database"}, "ground_state": {"method": "r²SCAN+U", "program": "our DFT code", "energy_above_hull_meV_per_atom": 64, "magnetic_order": "ferromagnetic"}, "notes_on_the_results": {"notes": ["Within 1.5 eV of the Fermi level the density of states, per eV and atom and averaged over about 0.1 eV, is highest (0.91) at −0.75 eV. Within 1.5 eV of the Fermi level it is lowest (0.000) at the upper end of that range.", "The remaining notes are on the crystal's structure and ground state.", "The electrons with a U may settle in several states, and this is the lowest that a search found in this cell.", "The crystal comes out as a metal with its U, which suits insulators: a U favours moments, and an order of charges or orbitals that would open a gap can be missed."]}, "run_times": {"this_property": ["Our DFT code, r²SCAN+U single point with density of states (14 atoms, 9×9×9 k-mesh, 16×16×16 k-mesh for the density of states, spin-polarised): 1.9 min on 16 vCPUs (AMD EPYC)."]}}